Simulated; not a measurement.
{"material": "amorphous Si₉₂Al₈ oxynitride with 33% N", "family": "silicate, aluminate and oxynitride glasses", "design": {"Al": 8, "Mg": 0, "Sr": 0, "La": 0, "Y": 0, "Sc": 0, "Ta": 0, "Ti": 0, "nitrogen": 33}, "nominal_atomic_percent": {"Si": 34.3, "Al": 2.98, "O": 42.02, "N": 20.7}, "method": "A learned potential (a NEP fitted to r²SCAN) cooled 16 melts of about 398 atoms from 4219 K at 7 K/ps in LAMMPS. Anions were kept from pairing in the melts, and any percentage of N in the name is of the anions. The densities and neighbours are the potential's, at 300 K, over the 16 that stayed amorphous. The mean coordination counts the anions around a cation, which lie within 2.4 Å of Al and 2.1 Å of Si, or 0.1 Å more for nitrogen. The neighbours are counted in the same way. The rest are means over small cells, which the potential quenched faster. r²SCAN in the DFT code relaxed the atoms without spin, in a cell whose volume the potential had set, and HSE06 was run on the result. A gap lies between a cell's highest filled and lowest empty levels at Γ, so tail and defect states count. The formation energy is from the elements' crystals and O₂ and N₂ molecules, with no correction. The quench is many orders of magnitude faster than any real melt's, and the glass has no hydrogen or pores, so a deposited film may be denser or lighter. This composition may crystallise, unmix or lose nitrogen when it is really melted.", "check_against_measurements": {"summary": "This method's density was compared with 56 measurements on bulk silicate, aluminate and oxynitride glasses, of which 23 were new after the potential's last refit. It was 4% low on average and 11% low at worst, in the only glass with Ta, and a change between two glasses was off by 3.7% (root mean square). Only one glass had Ti, and every one with nitrogen also had Mg, Sr, Sc, Y or La. The number density is the same quantity over the known mean mass, so it has the same errors. No deposited film was compared, and nor was any gap, formation energy or coordination number.", "properties": {"density": {"bar": "met", "least_change_taken_as_resolved": "8%"}, "number density": {"bar": "met", "least_change_taken_as_resolved": "8%"}}}, "density_g_per_cm3": {"mean": 2.591, "standard_error": 0.011}, "atoms_per_nm3": {"mean": 77.791, "standard_error": 0.33}, "mean_coordination": {"mean": 4.001, "standard_error": 0.004}, "formation_energy_ev_per_atom": {"mean": -2.191, "standard_error": 0.008}, "r2scan_gap_ev": {"mean": 3.468, "standard_error": 0.211}, "hse06_gap_ev": {"mean": 4.423, "standard_error": 0.213}, "each_glass_density_g_per_cm3": [2.597, 2.573, 2.639, 2.64, 2.629, 2.477, 2.573, 2.627, 2.565, 2.619, 2.614, 2.531, 2.586, 2.562, 2.602, 2.626], "neighbours": {"Al": {"O": {"number": 2.479, "distance_angstrom": 1.817}, "N": {"number": 1.611, "distance_angstrom": 1.886}}, "Si": {"O": {"number": 2.321, "distance_angstrom": 1.637}, "N": {"number": 1.672, "distance_angstrom": 1.736}}}, "small_cells": {"asked": 6, "relaxed": 6, "with_hse06": 6, "whose_relaxation_ended_early": 0, "with_crystalline_order": 0}, "run_times": ["a learned potential's quench at 7 K/ps in LAMMPS, 4 melts to a run, 4 runs (397 to 400 atoms): 4,204 to 4,973 s each on 4 vCPUs (AMD EPYC).", "a learned potential's quench of 6 small cells in LAMMPS (78 atoms): 203 s on 4 vCPUs (AMD EPYC).", "r²SCAN relaxation, 6 runs (78 to 80 atoms): 21 to 48 s each on 16 vCPUs (Intel Xeon).", "r²SCAN single point, 6 runs (78 to 80 atoms): 9 to 20 s each on 16 vCPUs (Intel Xeon).", "HSE06 single point, 6 runs (78 to 80 atoms): 22 to 32 s each on 16 vCPUs (Intel Xeon)."]}